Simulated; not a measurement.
{"formula": "LiGaW2O8", "space_group": "P2/c", "property": "dielectric response", "method": {"name": "r²SCAN perturbation theory, at 0 K", "program": "dft", "known_error": "In our tests against measurements, in r²SCAN, electronic permittivities under 5, in transition metals' compounds, were typically 10% off (4 crystals), and static ones under 20 were 4% off (85, mostly measured at room temperature)."}, "notes": ["The indices and the reflectance, at normal incidence, hold well below the gap and above the vibrations, and the polarisability is by Clausius and Mossotti's relation. A single permittivity is a mean over directions, and the single index and the reflectance follow from the mean electronic permittivity. The principal indices are listed lowest first, and the birefringence is their spread.", "Tensors have x along a and y in the plane of a and b, and a Born tensor is that of the atom at its site's listed position, with a row for each direction of the field. An element's sites are numbered in the structure's order.", "The listed frequencies are harmonic, at Γ and transverse, with each degenerate set given once. Stability away from Γ wasn't calculated.", "The values leave out spin–orbit coupling.", "The remaining notes are on the crystal's structure and ground state.", "A real form can lie above another if it is made at high pressure or temperature. DFT can also misrank two forms, as r²SCAN puts rutile above anatase, and hcp Co above bcc.", "In a wide-gap oxide of Ti, V, Nb, Ta, Mo or W, the gap in r²SCAN is typically 0 to 15% below the measured edge of absorption, by our tests."], "caution": "Some of these results are doubtful; see the notes after them.", "values": {"static_permittivity": 16.9, "electronic_permittivity": 4.4, "ionic_permittivity": 12.5, "refractive_index": 2.1, "principal_refractive_indices": [1.972, 2.081, 2.228], "birefringence": 0.256, "reflectance_below_the_gap": 0.125, "electronic_polarisability_Å3_per_formula_unit": 16.3, "static_permittivity_tensor": [[13.2, 0, 1.1], [0, 16.2, 0], [1.1, 0, 21.3]], "electronic_permittivity_tensor": [[3.89, 0, 0.05], [0, 4.33, 0], [0.05, 0, 4.96]], "born_charges_e": [{"site": "Li", "mean": 1.53, "tensor": [[2.04, 0, 0.07], [0, 1.34, 0], [0.05, 0, 1.22]]}, {"site": "Ga", "mean": 3.73, "tensor": [[3.62, 0, -0.01], [0, 3.81, 0], [0, 0, 3.75]]}, {"site": "W", "mean": 5.85, "tensor": [[4.4, -0.19, 0.14], [-0.96, 5.76, 0.16], [0.21, -0.69, 7.39]]}, {"site": "O1", "mean": -1.71, "tensor": [[-1.9, -0.87, -0.6], [-0.95, -1.91, -0.6], [-0.66, -0.38, -1.31]]}, {"site": "O2", "mean": -2.24, "tensor": [[-1.4, -0.15, 0.47], [-0.06, -1.98, -1.09], [0.56, -1.4, -3.34]]}, {"site": "O3", "mean": -2.23, "tensor": [[-1.75, 0.41, 0.69], [0.5, -1.87, 0.29], [0.87, 0.62, -3.07]]}, {"site": "O4", "mean": -2.31, "tensor": [[-2.18, 1.01, -0.73], [1.46, -2.58, 0.73], [-1.01, 0.57, -2.16]]}], "infrared_active_frequencies_cm-1": [89, 144, 170, 189, 203, 208, 233, 241, 247, 260, 266, 270, 285, 289, 325, 326, 332, 366, 399, 432, 459, 479, 510, 524, 527, 579, 590, 677, 715, 747, 796, 939, 955], "permittivity_that_each_adds": [0.37, 0.03, 0.16, 0.3, 0.16, 0.32, 0.97, 0.89, 1.1, 2.76, 0.52, 0.51, 0.07, 0.42, 0.51, 0.06, 1.02, 0.12, 0.02, 0.04, 0.19, 0.06, 0.08, 0.45, 0.08, 0.55, 0.22, 0.18, 0.02, 0.19, 0.03, 0.06, 0.05], "other_optical_frequencies_cm-1": [68, 81, 104, 133, 151, 178, 200, 201, 222, 225, 242, 265, 269, 274, 290, 297, 322, 326, 328, 352, 370, 374, 428, 447, 463, 477, 494, 545, 635, 668, 681, 720, 810, 847, 950, 997], "highest_polar_longitudinal_frequency_cm-1": 989}, "structure": {"cell": {"a": 9.3, "b": 5.665, "c": 4.884, "beta": 90.41}, "sites": [["Li", "2e", 0, 0.16, 0.25], ["Ga", "2f", 0.5, 0.1681, 0.25], ["W", "4g", 0.2498, 0.316, 0.7429], ["O", "4g", 0.1278, 0.1203, 0.6007], ["O", "4g", 0.1524, 0.4005, 0.0589], ["O", "4g", 0.3698, 0.3799, 0.426], ["O", "4g", 0.3861, 0.1186, 0.9105]], "relaxed_in": "r²SCAN", "starting_structure": "a calculated one from the Materials Project"}, "ground_state": {"method": "r²SCAN", "program": "dft", "energy_above_hull_meV_per_atom": 7, "magnetic_order": "none"}, "notes_on_the_results": {"notes": ["The k-mesh may be coarse for the vibrations. It wasn't refined further, since a small error in their forces would change the static permittivity by under 4%.", "Of the 12.5 that the ions add to the mean permittivity, 2.76 comes from the vibration at 260 cm⁻¹ (kinetic energy 76% O and 14% Ga), 1.10 from that at 247 cm⁻¹ (45% O, 28% Ga and 25% Li) and 1.02 from that at 332 cm⁻¹ (79% O and 14% W). The lowest vibration that adds 0.1 or more is at 89 cm⁻¹ (77% W and 14% Ga), and adds 0.37. The polar vibrations' mean frequency, weighted by what each adds and taken over inverse squares, is 245 cm⁻¹.", "The lowest optical vibration's kinetic energy is 74% W and 24% O, and the highest one's 92% O.", "The structure's symmetry forbids piezoelectricity.", "The remaining notes are on the crystal's structure and ground state.", "The crystal lies 7 meV per atom above another structure of this formula, one built by analogy with a form of LiInW₂O₈, in space group C2/c."]}, "run_times": {"this_property": ["r²SCAN DFPT Γ-point phonons, permittivity and Born charges with their ground state (24 atoms, 36 k-points, further k-points of its own for the field's response): 53 s on 16 vCPUs (AMD EPYC)."]}}